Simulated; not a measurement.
{"material": "In₀.₀₆₂₅Ga₀.₉₃₇₅N/In₀.₁₈₇₅Al₀.₄₃₇₅Ga₀.₃₇₅N on GaN(10−10)", "family": "junctions of wurtzite nitrides and oxides", "design": {"substrate": "GaN", "face": "10-10", "first": "In0.0625Ga0.9375N", "second": "In0.1875Al0.4375Ga0.375N"}, "junction": "In₀.₀₆₂₅Ga₀.₉₃₇₅N/In₀.₁₈₇₅Al₀.₄₃₇₅Ga₀.₃₇₅N on GaN(10−10)", "substrate": "GaN", "face": "10-10", "method": "VASP. Each layer is strained to the substrate's lattice and relaxed in r²SCAN+rVV10. Its band edges are HSE06's, plus the shift that spin–orbit coupling gives the valence edge in r²SCAN. A superlattice of the two, relaxed in r²SCAN, lines them up. An alloy's conduction edge is the centre of its lowest unfolded valley.", "check_against_measurements": {"summary": "Against ten measured wurtzite junctions, all with GaN or ZnO as one side, changes in the barrier for holes were worse than predicting none. That comes from ScAlN on GaN, which missed a second-hand value (Jin et al., 2020, as quoted by Lonergan et al., 2026) by 0.79 eV. Our DFT code gives the same barrier within 0.01, and the cause is unchecked. Scandium was left out of these rules after that was seen. The other nine missed by 0.07 on average, where their measured barriers average only 0.11 and none is over 0.25, so they miss the bar too. Of four barriers for electrons, two came out at about half the measured value, and one at over twice it. Larger barriers are unchecked, and the gaps weren't scored.", "properties": {"barrier for electrons": {"bar": "missed, with only four measured junctions against the six needed, which were 0.18 eV off on barriers that average 0.33", "least_change_taken_as_resolved": "0.35 eV"}, "barrier for holes": {"bar": "missed, with an error in a change of 0.25 eV, or 0.09 without one junction with scandium, where predicting no change has 0.17 and the bar is half of that", "least_change_taken_as_resolved": "0.35 eV"}}, "failed": {"barrier for holes, counting one junction with scandium, which was then left out of the family": "an error in a change of 0.25 eV, against a bar of 0.09 and 0.17 for predicting no change"}}, "limits": "The atoms are at rest and the interfaces abrupt. Each layer is taken as coherent and uniform, whether or not it could be grown so. This method's gaps are mostly too small, by up to about 0.3 eV in cubic III–V compounds, 0.5 in cubic II–VI ones and 0.9 in ZnO, so it can close a narrow gap that is really open. An alloy's small cell can split its top valence bands without any strain, which lifts its valence edge. The small cell also mixes the valleys, so the conduction edge can lie 0.3 eV above the cell's lowest level, and is then uncertain by about 0.1. ", "definition": "A barrier is the step in energy that a carrier meets in passing from the first layer into the second, as the mean of the superlattice's two interfaces. For electrons it is the second layer's conduction edge less the first's, and for holes the first layer's valence edge less the second's.", "barriers_eV": {"HSE06": {"electrons": 0.103, "holes": 0.196}, "HSE06 with spin–orbit coupling": {"electrons": 0.103, "holes": 0.187}}, "alignment_as_calculated": "of type I, with both carriers in the first layer, though its smaller barrier is near enough to zero for the method's error to change the type", "first_layer": {"material": "In0.0625Ga0.9375N", "cell": "one special quasirandom structure of 32 atoms", "unstrained_a_by_Vegards_law_A": 3.204, "mean_strain_in_plane_percent": -0.66, "strain_along_growth_axis_percent": 0.49, "mean_tensile_stress_in_plane_GPa": -2.8, "mean_bond_lengths_A": {"Ga–N": 1.946, "In–N": 2.09}, "band_gap_eV": {"HSE06": 2.983, "HSE06 with spin–orbit coupling": 2.991}, "HSE06_valleys_above_conduction_edge_eV": {"Γ": [0.0], "U": [2.27, 2.33, 2.27], "M": [3.13, 3.36, 3.13], "K": [3.27]}, "r2SCAN_splitting_of_top_two_valence_bands_by_strain_and_the_cells_low_symmetry_eV": 0.067, "structure_before_relaxing": {"cell_A": [[10.362, 0.0, 0.0], [0.0, 6.364, 0.0], [0.0, -3.182, 5.572]], "symbols": ["In", "N", "Ga", "N", "Ga", "N", "Ga", "N", "Ga", "N", "Ga", "N", "Ga", "N", "Ga", "N", "Ga", "N", "Ga", "N", "Ga", "N", "Ga", "N", "Ga", "N", "Ga", "N", "Ga", "N", "Ga", "N"], "positions_A": [[1.295, 0.0, 1.857], [3.238, 0.0, 1.857], [3.886, 1.591, 0.929], [0.648, 1.591, 0.929], [1.295, -1.591, 4.643], [3.238, -1.591, 4.643], [3.886, 0.0, 3.714], [0.648, 0.0, 3.714], [1.295, 3.182, 1.857], [3.238, 3.182, 1.857], [3.886, 4.773, 0.929], [0.648, 4.773, 0.929], [1.295, 1.591, 4.643], [3.238, 1.591, 4.643], [3.886, 3.182, 3.714], [0.648, 3.182, 3.714], [6.476, 0.0, 1.857], [8.419, 0.0, 1.857], [9.067, 1.591, 0.929], [5.829, 1.591, 0.929], [6.476, -1.591, 4.643], [8.419, -1.591, 4.643], [9.067, 0.0, 3.714], [5.829, 0.0, 3.714], [6.476, 3.182, 1.857], [8.419, 3.182, 1.857], [9.067, 4.773, 0.929], [5.829, 4.773, 0.929], [6.476, 1.591, 4.643], [8.419, 1.591, 4.643], [9.067, 3.182, 3.714], [5.829, 3.182, 3.714]]}, "structure_after_relaxing": {"cell_A": [[10.362, 0.0, 0.0], [0.0, 6.364, 0.0], [0.0, -3.182, 5.577]], "symbols": ["In", "N", "Ga", "N", "Ga", "N", "Ga", "N", "Ga", "N", "Ga", "N", "Ga", "N", "Ga", "N", "Ga", "N", "Ga", "N", "Ga", "N", "Ga", "N", "Ga", "N", "Ga", "N", "Ga", "N", "Ga", "N"], "positions_A": [[1.3, -0.0, 1.867], [3.411, 0.0, 1.866], [3.919, 1.605, 0.918], [0.592, 1.684, 0.867], [1.281, -1.584, 4.655], [3.243, -1.588, 4.655], [3.92, -0.0, 3.734], [0.591, 0.0, 3.826], [1.281, 3.182, 1.848], [3.242, 3.182, 1.859], [3.919, 4.759, 0.918], [0.592, 4.68, 0.867], [1.281, 1.584, 4.655], [3.243, 1.588, 4.655], [3.869, 3.182, 3.714], [0.662, 3.182, 3.709], [6.469, 0.0, 1.862], [8.43, 0.0, 1.866], [9.025, 1.605, 0.918], [5.861, 1.598, 0.919], [6.472, -1.599, 4.645], [8.409, -1.603, 4.646], [9.024, -0.0, 3.735], [5.861, -0.0, 3.722], [6.472, 3.182, 1.869], [8.41, 3.182, 1.877], [9.025, 4.759, 0.918], [5.861, 4.766, 0.919], [6.472, 1.599, 4.645], [8.409, 1.603, 4.646], [9.064, 3.182, 3.714], [5.819, 3.182, 3.711]]}}, "second_layer": {"material": "In0.1875Al0.4375Ga0.375N", "cell": "one special quasirandom structure of 32 atoms", "unstrained_a_by_Vegards_law_A": 3.214, "mean_strain_in_plane_percent": -0.57, "strain_along_growth_axis_percent": 0.46, "mean_tensile_stress_in_plane_GPa": -2.5, "mean_bond_lengths_A": {"Al–N": 1.905, "Ga–N": 1.955, "In–N": 2.097}, "band_gap_eV": {"HSE06": 3.282, "HSE06 with spin–orbit coupling": 3.281}, "HSE06_valleys_above_conduction_edge_eV": {"Γ": [0.0], "U": [2.0, 2.07, 2.02], "K": [2.72], "M": [2.75, 2.97, 2.81]}, "r2SCAN_splitting_of_top_two_valence_bands_by_strain_and_the_cells_low_symmetry_eV": 0.048, "structure_before_relaxing": {"cell_A": [[10.362, 0.0, 0.0], [0.0, 6.364, 0.0], [0.0, -3.182, 5.586]], "symbols": ["Al", "N", "Ga", "N", "Al", "N", "Ga", "N", "Al", "N", "In", "N", "In", "N", "Ga", "N", "In", "N", "Al", "N", "Al", "N", "Ga", "N", "Ga", "N", "Al", "N", "Al", "N", "Ga", "N"], "positions_A": [[1.295, 0.0, 1.862], [3.238, 0.0, 1.862], [3.886, 1.591, 0.931], [0.648, 1.591, 0.931], [1.295, -1.591, 4.655], [3.238, -1.591, 4.655], [3.886, 0.0, 3.724], [0.648, 0.0, 3.724], [1.295, 3.182, 1.862], [3.238, 3.182, 1.862], [3.886, 4.773, 0.931], [0.648, 4.773, 0.931], [1.295, 1.591, 4.655], [3.238, 1.591, 4.655], [3.886, 3.182, 3.724], [0.648, 3.182, 3.724], [6.476, 0.0, 1.862], [8.419, 0.0, 1.862], [9.067, 1.591, 0.931], [5.829, 1.591, 0.931], [6.476, -1.591, 4.655], [8.419, -1.591, 4.655], [9.067, 0.0, 3.724], [5.829, 0.0, 3.724], [6.476, 3.182, 1.862], [8.419, 3.182, 1.862], [9.067, 4.773, 0.931], [5.829, 4.773, 0.931], [6.476, 1.591, 4.655], [8.419, 1.591, 4.655], [9.067, 3.182, 3.724], [5.829, 3.182, 3.724]]}, "structure_after_relaxing": {"cell_A": [[10.362, 0.0, 0.0], [0.0, 6.364, 0.0], [0.0, -3.182, 5.592]], "symbols": ["Al", "N", "Ga", "N", "Al", "N", "Ga", "N", "Al", "N", "In", "N", "In", "N", "Ga", "N", "In", "N", "Al", "N", "Al", "N", "Ga", "N", "Ga", "N", "Al", "N", "Al", "N", "Ga", "N"], "positions_A": [[1.208, -0.0, 1.876], [3.119, 0.09, 1.939], [3.793, 1.604, 0.934], [0.663, 1.598, 0.902], [1.262, -1.597, 4.647], [3.175, -1.603, 4.658], [3.878, -0.016, 3.731], [0.636, -0.135, 3.665], [1.217, 3.177, 1.882], [3.103, 3.089, 1.953], [3.891, 4.759, 0.966], [0.606, 4.761, 1.064], [1.257, 1.603, 4.65], [3.35, 1.602, 4.56], [3.918, 3.196, 3.711], [0.593, 3.321, 3.653], [6.53, 0.048, 1.872], [8.642, 0.012, 1.822], [9.12, 1.597, 0.91], [5.748, 1.694, 0.826], [6.46, -1.579, 4.674], [8.369, -1.591, 4.729], [9.072, -0.031, 3.739], [5.845, -0.004, 3.858], [6.526, 3.16, 1.847], [8.487, 3.157, 1.82], [9.078, 4.757, 0.937], [5.994, 4.687, 0.836], [6.513, 1.58, 4.651], [8.44, 1.584, 4.696], [9.022, 3.204, 3.723], [5.914, 3.189, 3.746]]}}, "superlattice_before_relaxing": {"cell_A": [[10.362, 0.0, 0.0], [0.0, 6.364, 0.0], [0.0, 0.0, 22.338]], "symbols": ["In", "N", "Ga", "N", "Ga", "N", "Ga", "N", "Ga", "N", "Ga", "N", "Ga", "N", "Ga", "N", "Ga", "N", "Ga", "N", "Ga", "N", "Ga", "N", "Ga", "N", "Ga", "N", "Ga", "N", "Ga", "N", "In", "N", "Ga", "N", "Ga", "N", "Ga", "N", "Ga", "N", "Ga", "N", "Ga", "N", "Ga", "N", "Ga", "N", "Ga", "N", "Ga", "N", "Ga", "N", "Ga", "N", "Ga", "N", "Ga", "N", "Ga", "N", "Al", "N", "Ga", "N", "Al", "N", "Ga", "N", "Al", "N", "In", "N", "In", "N", "Ga", "N", "In", "N", "Al", "N", "Al", "N", "Ga", "N", "Ga", "N", "Al", "N", "Al", "N", "Ga", "N", "Al", "N", "Ga", "N", "Al", "N", "Ga", "N", "Al", "N", "In", "N", "In", "N", "Ga", "N", "In", "N", "Al", "N", "Al", "N", "Ga", "N", "Ga", "N", "Al", "N", "Al", "N", "Ga", "N"], "positions_A": [[1.3, 6.364, 1.867], [3.411, 0.0, 1.866], [3.919, 1.605, 0.918], [0.592, 1.684, 0.867], [1.281, 4.78, 4.655], [3.243, 4.776, 4.655], [3.92, 6.364, 3.734], [0.591, 0.0, 3.826], [1.281, 3.182, 1.848], [3.242, 3.182, 1.859], [3.919, 4.759, 0.918], [0.592, 4.68, 0.867], [1.281, 1.584, 4.655], [3.243, 1.588, 4.655], [3.869, 3.182, 3.714], [0.662, 3.182, 3.709], [6.469, 0.0, 1.862], [8.43, 0.0, 1.866], [9.025, 1.605, 0.918], [5.861, 1.598, 0.919], [6.472, 4.765, 4.645], [8.409, 4.761, 4.646], [9.024, 6.364, 3.735], [5.861, 0.0, 3.722], [6.472, 3.182, 1.869], [8.41, 3.182, 1.877], [9.025, 4.759, 0.918], [5.861, 4.766, 0.919], [6.472, 1.599, 4.645], [8.409, 1.603, 4.646], [9.064, 3.182, 3.714], [5.819, 3.182, 3.711], [1.3, 3.182, 7.444], [3.411, 3.182, 7.443], [3.919, 4.787, 6.495], [0.592, 4.866, 6.444], [1.281, 1.598, 10.232], [3.243, 1.594, 10.231], [3.92, 3.182, 9.311], [0.591, 3.182, 9.402], [1.281, 0.0, 7.424], [3.242, 0.0, 7.435], [3.919, 1.577, 6.495], [0.592, 1.498, 6.444], [1.281, 4.766, 10.232], [3.243, 4.77, 10.231], [3.869, 6.364, 9.291], [0.662, 0.0, 9.286], [6.469, 3.182, 7.438], [8.43, 3.182, 7.442], [9.025, 4.787, 6.495], [5.861, 4.78, 6.495], [6.472, 1.583, 10.222], [8.409, 1.579, 10.223], [9.024, 3.182, 9.312], [5.861, 3.182, 9.298], [6.472, 0.0, 7.445], [8.41, 0.0, 7.453], [9.025, 1.577, 6.495], [5.861, 1.584, 6.495], [6.472, 4.781, 10.222], [8.409, 4.785, 10.223], [9.064, 6.364, 9.291], [5.819, 0.0, 9.287], [1.208, 6.364, 13.03], [3.119, 0.09, 13.092], [3.793, 1.604, 12.087], [0.663, 1.598, 12.055], [1.262, 4.767, 15.801], [3.175, 4.761, 15.811], [3.878, 6.348, 14.884], [0.636, 6.229, 14.818], [1.217, 3.177, 13.035], [3.103, 3.089, 13.106], [3.891, 4.759, 12.119], [0.606, 4.761, 12.217], [1.257, 1.603, 15.804], [3.35, 1.602, 15.713], [3.918, 3.196, 14.864], [0.593, 3.321, 14.806], [6.53, 0.048, 13.025], [8.642, 0.012, 12.975], [9.12, 1.597, 12.063], [5.748, 1.694, 11.979], [6.46, 4.785, 15.828], [8.369, 4.773, 15.882], [9.072, 6.333, 14.893], [5.845, 6.36, 15.011], [6.526, 3.16, 13.001], [8.487, 3.157, 12.973], [9.078, 4.757, 12.09], [5.994, 4.687, 11.989], [6.513, 1.58, 15.804], [8.44, 1.584, 15.849], [9.022, 3.204, 14.876], [5.914, 3.189, 14.899], [1.208, 3.182, 18.622], [3.119, 3.272, 18.684], [3.793, 4.786, 17.68], [0.663, 4.78, 17.647], [1.262, 1.585, 21.393], [3.175, 1.579, 21.404], [3.878, 3.166, 20.476], [0.636, 3.047, 20.411], [1.217, 6.359, 18.628], [3.103, 6.271, 18.698], [3.891, 1.577, 17.712], [0.606, 1.579, 17.81], [1.257, 4.785, 21.396], [3.35, 4.784, 21.305], [3.918, 0.014, 20.457], [0.593, 0.139, 20.398], [6.53, 3.23, 18.617], [8.642, 3.194, 18.568], [9.12, 4.779, 17.655], [5.748, 4.876, 17.571], [6.46, 1.603, 21.42], [8.369, 1.591, 21.474], [9.072, 3.151, 20.485], [5.845, 3.178, 20.603], [6.526, 6.342, 18.593], [8.487, 6.339, 18.565], [9.078, 1.575, 17.683], [5.994, 1.505, 17.582], [6.513, 4.762, 21.396], [8.44, 4.766, 21.441], [9.022, 0.022, 20.469], [5.914, 0.007, 20.491]]}, "superlattice_after_relaxing": {"cell_A": [[10.362, 0.0, 0.0], [0.0, 6.364, 0.0], [0.0, 0.0, 22.338]], "symbols": ["In", "N", "Ga", "N", "Ga", "N", "Ga", "N", "Ga", "N", "Ga", "N", "Ga", "N", "Ga", "N", "Ga", "N", "Ga", "N", "Ga", "N", "Ga", "N", "Ga", "N", "Ga", "N", "Ga", "N", "Ga", "N", "In", "N", "Ga", "N", "Ga", "N", "Ga", "N", "Ga", "N", "Ga", "N", "Ga", "N", "Ga", "N", "Ga", "N", "Ga", "N", "Ga", "N", "Ga", "N", "Ga", "N", "Ga", "N", "Ga", "N", "Ga", "N", "Al", "N", "Ga", "N", "Al", "N", "Ga", "N", "Al", "N", "In", "N", "In", "N", "Ga", "N", "In", "N", "Al", "N", "Al", "N", "Ga", "N", "Ga", "N", "Al", "N", "Al", "N", "Ga", "N", "Al", "N", "Ga", "N", "Al", "N", "Ga", "N", "Al", "N", "In", "N", "In", "N", "Ga", "N", "In", "N", "Al", "N", "Al", "N", "Ga", "N", "Ga", "N", "Al", "N", "Al", "N", "Ga", "N"], "positions_A": [[1.289, 6.397, 1.855], [3.406, 0.004, 1.868], [3.909, 1.601, 0.9], [0.613, 1.698, 0.748], [1.282, 4.773, 4.656], [3.245, 4.772, 4.644], [3.917, 6.364, 3.729], [0.601, 0.005, 3.829], [1.275, 3.159, 1.854], [3.247, 3.177, 1.856], [3.972, 4.761, 0.966], [0.525, 4.669, 0.984], [1.284, 1.581, 4.676], [3.245, 1.585, 4.639], [3.869, 3.177, 3.709], [0.665, 3.161, 3.718], [6.477, 0.012, 1.86], [8.437, 0.018, 1.857], [9.032, 1.608, 0.875], [5.862, 1.583, 0.874], [6.477, 4.764, 4.631], [8.418, 4.759, 4.65], [9.034, 6.364, 3.732], [5.863, -0.001, 3.712], [6.472, 3.164, 1.852], [8.405, 3.159, 1.872], [8.977, 4.754, 0.92], [5.917, 4.775, 0.904], [6.478, 1.595, 4.634], [8.415, 1.598, 4.656], [9.067, 3.174, 3.712], [5.823, 3.177, 3.696], [1.297, 3.177, 7.498], [3.408, 3.166, 7.406], [3.917, 4.783, 6.482], [0.604, 4.857, 6.46], [1.28, 1.578, 10.306], [3.238, 1.593, 10.226], [3.926, 3.163, 9.264], [0.581, 3.162, 9.472], [1.285, 0.002, 7.439], [3.249, 0.011, 7.4], [3.924, 1.575, 6.464], [0.597, 1.503, 6.466], [1.242, 4.787, 10.247], [3.174, 4.765, 10.036], [3.873, 6.379, 9.246], [0.649, 0.019, 9.301], [6.477, 3.179, 7.412], [8.441, 3.179, 7.468], [9.035, 4.785, 6.509], [5.865, 4.781, 6.481], [6.467, 1.603, 10.224], [8.428, 1.577, 10.325], [9.018, 3.17, 9.351], [5.877, 3.182, 9.26], [6.476, -0.001, 7.439], [8.414, -0.002, 7.477], [9.031, 1.575, 6.508], [5.869, 1.579, 6.48], [6.52, 4.764, 10.188], [8.469, 4.786, 10.297], [9.059, 6.375, 9.324], [5.836, 0.001, 9.291], [1.227, 6.355, 13.037], [3.132, 0.086, 13.091], [3.81, 1.61, 12.109], [0.648, 1.592, 12.169], [1.267, 4.772, 15.801], [3.178, 4.765, 15.823], [3.886, 6.349, 14.888], [0.636, 6.218, 14.813], [1.227, 3.198, 13.031], [3.107, 3.101, 13.107], [3.821, 4.76, 12.041], [0.671, 4.778, 12.114], [1.258, 1.608, 15.773], [3.355, 1.606, 15.725], [3.922, 3.204, 14.867], [0.592, 3.342, 14.795], [6.521, 0.023, 13.024], [8.638, -0.003, 12.987], [9.118, 1.596, 12.105], [5.752, 1.704, 12.026], [6.459, 4.786, 15.841], [8.366, 4.776, 15.878], [9.068, 6.331, 14.895], [5.849, 6.361, 15.022], [6.524, 3.176, 13.018], [8.49, 3.177, 12.978], [9.119, 4.764, 12.09], [5.921, 4.672, 12.004], [6.51, 1.584, 15.815], [8.44, 1.587, 15.842], [9.019, 3.213, 14.879], [5.916, 3.194, 14.914], [1.212, 3.19, 18.591], [3.124, 3.287, 18.718], [3.801, 4.787, 17.691], [0.66, 4.783, 17.632], [1.261, 1.604, 21.321], [3.177, 1.579, 21.411], [3.869, 3.185, 20.524], [0.634, 3.066, 20.358], [1.214, 6.354, 18.612], [3.1, 6.257, 18.731], [3.881, 1.575, 17.737], [0.614, 1.579, 17.787], [1.287, 4.77, 21.38], [3.396, 4.786, 21.478], [3.906, -0.004, 20.498], [0.595, 0.122, 20.382], [6.521, 3.228, 18.654], [8.632, 3.197, 18.541], [9.114, 4.78, 17.64], [5.752, 4.87, 17.587], [6.458, 1.578, 21.421], [8.341, 1.594, 21.371], [9.068, 3.164, 20.451], [5.822, 3.174, 20.652], [6.523, 6.344, 18.598], [8.486, 6.34, 18.542], [9.079, 1.578, 17.669], [5.985, 1.512, 17.596], [6.457, 4.78, 21.43], [8.371, 4.766, 21.371], [9.018, 0.013, 20.438], [5.888, 0.003, 20.489]]}, "run_times": ["r²SCAN+rVV10 relaxation of a strained layer in VASP, 2 runs (32 atoms): 1,159 to 1,834 s each on 16 vCPUs (AMD EPYC).", "r²SCAN and HSE06 levels of a strained layer in VASP, 2 runs (32 atoms): 4,318 to 5,282 s each on 16 vCPUs (AMD EPYC).", "r²SCAN levels of a strained layer, without and with spin–orbit coupling, in VASP, 2 runs (32 atoms): 807 to 2,038 s each on 16 vCPUs (AMD EPYC, Intel Xeon).", "r²SCAN relaxation of the superlattice in VASP (128 atoms): 2,690 s on 60 vCPUs (AMD EPYC)."]}